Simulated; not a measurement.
{"formula": "InSbS", "space_group": "Cm", "property": "infrared spectrum", "method": {"name": "r²SCAN+rVV10, from the harmonic vibrations at Γ and the Born charges, with the response to a field in r²SCAN", "program": "dft", "known_error": "In our tests of r²SCAN on 200 measured infrared and Raman lines of 41 crystals, half of the frequencies were within 1.6% and nine in ten within 7%, soft ones worst, but no intensity was compared with a measurement."}, "notes": ["By symmetry, the optical modes are 10A′ + 5A″, seen in both Raman and infrared spectra.", "Only a few kinds of bond are examined in naming a mode's motion, so it may also stretch others.", "The lines are at their harmonic, transverse frequencies. Stability away from Γ wasn't calculated. Intensities are areas, averaged over directions and for a mole of the formula as it's written. A relative one has the largest as 100. Brackets give the direction of the field that is absorbed. Only the main shares of the kinetic energy are given.", "The values leave out spin–orbit coupling.", "The remaining notes are on the crystal's structure and ground state.", "Without spin–orbit coupling, a narrow gap in r²SCAN+rVV10 of a compound of Sb, Te, Hg or Tl can be too wide as well as too narrow."], "caution": "Some of these results are doubtful; see the notes after them.", "values": {"infrared_active_lines": 15, "strongest_line_cm-1": 230, "its_intensity_km_per_mol": 235, "total_intensity_km_per_mol": 1055, "highest_polar_longitudinal_frequency_cm-1": 322, "lines": [{"frequency_cm-1": 49, "symmetry": "A′ (⊥ b)", "relative_intensity": 0, "raman_active": true, "kinetic_energy": "In 55%, Sb 38%"}, {"frequency_cm-1": 52, "symmetry": "A″ (∥ b)", "relative_intensity": 0, "raman_active": true, "kinetic_energy": "In 49%, Sb 45%"}, {"frequency_cm-1": 62, "symmetry": "A″ (∥ b)", "relative_intensity": 2, "raman_active": true, "kinetic_energy": "In 77%"}, {"frequency_cm-1": 87, "symmetry": "A′ (⊥ b)", "relative_intensity": 33, "raman_active": true, "kinetic_energy": "In 47%, S 42%"}, {"frequency_cm-1": 103, "symmetry": "A′ (⊥ b)", "relative_intensity": 9, "raman_active": true, "kinetic_energy": "S 67%, In 31%"}, {"frequency_cm-1": 119, "symmetry": "A′ (⊥ b)", "relative_intensity": 1, "raman_active": true, "kinetic_energy": "Sb 51%, In 44%"}, {"frequency_cm-1": 157, "symmetry": "A′ (⊥ b)", "relative_intensity": 0, "raman_active": true, "kinetic_energy": "Sb 58%, In 34%"}, {"frequency_cm-1": 172, "symmetry": "A″ (∥ b)", "relative_intensity": 1, "raman_active": true, "kinetic_energy": "Sb 100%"}, {"frequency_cm-1": 175, "symmetry": "A′ (⊥ b)", "relative_intensity": 11, "raman_active": true, "kinetic_energy": "Sb 59%, In 34%"}, {"frequency_cm-1": 201, "symmetry": "A′ (⊥ b)", "relative_intensity": 16, "raman_active": true, "kinetic_energy": "Sb 87%"}, {"frequency_cm-1": 230, "symmetry": "A″ (∥ b)", "relative_intensity": 100, "raman_active": true, "kinetic_energy": "S 85%", "motion": "stretches In–S"}, {"frequency_cm-1": 236, "symmetry": "A′ (⊥ b)", "relative_intensity": 85, "raman_active": true, "kinetic_energy": "S 74%, In 24%", "motion": "stretches In–S"}, {"frequency_cm-1": 266, "symmetry": "A′ (⊥ b)", "relative_intensity": 17, "raman_active": true, "kinetic_energy": "S 81%, In 18%", "motion": "stretches In–S"}, {"frequency_cm-1": 272, "symmetry": "A′ (⊥ b)", "relative_intensity": 87, "raman_active": true, "kinetic_energy": "S 80%, In 18%", "motion": "stretches In–S"}, {"frequency_cm-1": 296, "symmetry": "A″ (∥ b)", "relative_intensity": 87, "raman_active": true, "kinetic_energy": "S 83%, In 17%", "motion": "stretches In–S"}]}, "structure": {"cell": {"a": 12.817, "b": 4.022, "c": 7.246, "beta": 116.95}, "sites": [["In", "2a", 0, 0, 0], ["In", "2a", 0.2284, 0, 0.6379], ["Sb", "2a", 0.2304, 0, 0.0294], ["Sb", "2a", 0.8893, 0, 0.2636], ["S", "2a", 0.4455, 0, 0.7499], ["S", "2a", 0.6428, 0, 0.4222]], "relaxed_in": "r²SCAN+rVV10", "starting_structure": "a calculated one from the Alexandria database"}, "ground_state": {"method": "r²SCAN+rVV10", "program": "dft", "energy_above_hull_meV_per_atom": 70, "magnetic_order": "none"}, "notes_on_the_results": {"notes": ["The second strongest line, at 296 cm⁻¹, is 87% as strong as the strongest, so a small error could make them change places.", "The Born charges, as means over directions and each element's atoms, are 2.86 for In, 0.07 for Sb and −2.93 for S. A line's dipole needn't follow from the mean Born charges, since their principal values run from 1.97 to 3.54 for In, from −0.91 to 0.88 for Sb and from −3.93 to −1.88 for S.", "The remaining notes are on the crystal's structure and ground state.", "The crystal lies 70 meV per atom above another structure of this formula, one from our own calculations in space group Pnma."]}, "run_times": {"this_property": ["r²SCAN+rVV10 finite-difference Γ-point phonons with their ground state (6 atoms, 160 k-points): 64 s on 16 vCPUs (AMD EPYC).", "r²SCAN DFPT permittivity and Born charges with their ground state (6 atoms, 160 k-points, further k-points of its own for the field's response): 52 s on 16 vCPUs (AMD EPYC).", "Together these used 31 vCPU-minutes."]}}